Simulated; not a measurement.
{"formula": "ScNiSi", "space_group": "Pnma", "property": "shifts of the vibrations at Γ with pressure", "method": {"name": "harmonic modes at Γ, from force constants by perturbation theory in r²SCAN, in cells with 2% less and more volume, with the shape and atoms relaxed", "program": "The DFT code, with our own scripts for the modes and their slopes", "known_error": "In our only test on a metal, Sb, the slope was nearly twice the measured one, while in 14 insulators without moments, half of 62 measured slopes, all under 10 cm⁻¹ per GPa, were met within 0.4."}, "notes": ["A Grüneisen parameter is −d ln ν/d ln V, and a slope is that times the frequency over the bulk modulus, both at zero pressure and 0 K.", "In our tests, two codes' Grüneisen parameters differed by up to 0.15 for lines above 170 cm⁻¹, and mostly by up to 0.4 for those from 90 to 150, and none under 90 was compared. For a line near 90 cm⁻¹ that pressure softens fast, they were −5.9 and −4.4.", "In our tests on 20 non-magnetic metals in r²SCAN, 1.5 times the k-points along each axis changed the highest line's Grüneisen parameter by 3% or less in 18, and by 10 and 14% in the other two.", "The k-points can move a metal's low modes far: in our tests a denser mesh raised one by half in one metal, and made a large imaginary one real in another."], "caution": "Some of these results are doubtful; see the notes after them.", "structure": {"cell": {"a": 6.413, "b": 3.987, "c": 6.909}, "sites": [["Sc", "4c", 0.0075, 0.25, 0.203], ["Ni", "4c", 0.3172, 0.25, 0.9211], ["Si", "4c", 0.1989, 0.25, 0.5936]], "relaxed_in": "r²SCAN", "starting_structure": "a calculated one from the Materials Project"}, "values": {"highest_mode_slope_cm-1_per_GPa": 4.4, "highest_mode_gruneisen_parameter": 1.57, "least_gruneisen_parameter_of_modes_from_50_cm-1": 0.5, "modes": [{"frequency_cm-1": 102, "symmetry": "Ag", "allowed_in": "Raman", "gruneisen_parameter": 0.5, "slope_cm-1_per_GPa": 0.3, "kinetic_energy_and_motion": "Ni 83%"}, {"frequency_cm-1": 131, "symmetry": "B3g", "allowed_in": "Raman", "gruneisen_parameter": 1.7, "slope_cm-1_per_GPa": 1.6, "kinetic_energy_and_motion": "Ni 84%"}, {"frequency_cm-1": 142, "symmetry": "B2g", "allowed_in": "Raman", "gruneisen_parameter": 1.8, "slope_cm-1_per_GPa": 1.8, "kinetic_energy_and_motion": "Ni 91%"}, {"frequency_cm-1": 153, "symmetry": "B1u", "allowed_in": "infrared", "gruneisen_parameter": 1.6, "slope_cm-1_per_GPa": 1.8, "kinetic_energy_and_motion": "Ni 94%"}, {"frequency_cm-1": 154, "symmetry": "B1g", "allowed_in": "Raman", "gruneisen_parameter": 1.3, "slope_cm-1_per_GPa": 1.4, "kinetic_energy_and_motion": "Ni 69%, Si 18%"}, {"frequency_cm-1": 154, "symmetry": "Ag", "allowed_in": "Raman", "gruneisen_parameter": 1.8, "slope_cm-1_per_GPa": 1.9, "kinetic_energy_and_motion": "Ni 84%"}, {"frequency_cm-1": 158, "symmetry": "Au", "allowed_in": "neither Raman nor infrared", "gruneisen_parameter": 1.5, "slope_cm-1_per_GPa": 1.7, "kinetic_energy_and_motion": "Ni 80%"}, {"frequency_cm-1": 164, "symmetry": "B3u", "allowed_in": "infrared", "gruneisen_parameter": 2.3, "slope_cm-1_per_GPa": 2.7, "kinetic_energy_and_motion": "Ni 49%, Sc 43%"}, {"frequency_cm-1": 173, "symmetry": "Ag", "allowed_in": "Raman", "gruneisen_parameter": 1.24, "slope_cm-1_per_GPa": 1.5, "kinetic_energy_and_motion": "Sc 70%, Si 27%"}, {"frequency_cm-1": 194, "symmetry": "B1u", "allowed_in": "infrared", "gruneisen_parameter": 1.59, "slope_cm-1_per_GPa": 2.2, "kinetic_energy_and_motion": "Sc 47%, Si 32%, Ni 21%"}, {"frequency_cm-1": 195, "symmetry": "Ag", "allowed_in": "Raman", "gruneisen_parameter": 1.87, "slope_cm-1_per_GPa": 2.6, "kinetic_energy_and_motion": "Sc 93%"}, {"frequency_cm-1": 198, "symmetry": "B2g", "allowed_in": "Raman", "gruneisen_parameter": 1.76, "slope_cm-1_per_GPa": 2.5, "kinetic_energy_and_motion": "Ni 77%, Sc 19%"}, {"frequency_cm-1": 199, "symmetry": "B1g", "allowed_in": "Raman", "gruneisen_parameter": 1.55, "slope_cm-1_per_GPa": 2.2, "kinetic_energy_and_motion": "Sc 73%, Ni 23%"}, {"frequency_cm-1": 201, "symmetry": "B3u", "allowed_in": "infrared", "gruneisen_parameter": 2.0, "slope_cm-1_per_GPa": 2.8, "kinetic_energy_and_motion": "Sc 60%, Ni 35%"}, {"frequency_cm-1": 204, "symmetry": "B2g", "allowed_in": "Raman", "gruneisen_parameter": 1.57, "slope_cm-1_per_GPa": 2.3, "kinetic_energy_and_motion": "Sc 61%, Si 20%, Ni 19%"}, {"frequency_cm-1": 212, "symmetry": "B3u", "allowed_in": "infrared", "gruneisen_parameter": 1.62, "slope_cm-1_per_GPa": 2.4, "kinetic_energy_and_motion": "Ni 68%, Sc 31%"}, {"frequency_cm-1": 222, "symmetry": "B3g", "allowed_in": "Raman", "gruneisen_parameter": 1.65, "slope_cm-1_per_GPa": 2.6, "kinetic_energy_and_motion": "Sc 98%"}, {"frequency_cm-1": 222, "symmetry": "Au", "allowed_in": "neither Raman nor infrared", "gruneisen_parameter": 1.55, "slope_cm-1_per_GPa": 2.4, "kinetic_energy_and_motion": "Sc 93%"}, {"frequency_cm-1": 226, "symmetry": "B2u", "allowed_in": "infrared", "gruneisen_parameter": 1.89, "slope_cm-1_per_GPa": 3.0, "kinetic_energy_and_motion": "Sc 55%, Ni 45%"}, {"frequency_cm-1": 248, "symmetry": "B1u", "allowed_in": "infrared", "gruneisen_parameter": 1.83, "slope_cm-1_per_GPa": 3.2, "kinetic_energy_and_motion": "Sc 56%, Ni 26%, Si 18%"}, {"frequency_cm-1": 250, "symmetry": "B2g", "allowed_in": "Raman", "gruneisen_parameter": 1.66, "slope_cm-1_per_GPa": 2.9, "kinetic_energy_and_motion": "Sc 88%"}, {"frequency_cm-1": 292, "symmetry": "B3u", "allowed_in": "infrared", "gruneisen_parameter": 1.79, "slope_cm-1_per_GPa": 3.7, "kinetic_energy_and_motion": "Si 73%, Sc 24%; stretches Ni–Si"}, {"frequency_cm-1": 300, "symmetry": "B1u", "allowed_in": "infrared", "gruneisen_parameter": 1.74, "slope_cm-1_per_GPa": 3.7, "kinetic_energy_and_motion": "Sc 52%, Si 46%"}, {"frequency_cm-1": 301, "symmetry": "B2g", "allowed_in": "Raman", "gruneisen_parameter": 1.38, "slope_cm-1_per_GPa": 2.9, "kinetic_energy_and_motion": "Si 93%; stretches Ni–Si"}, {"frequency_cm-1": 321, "symmetry": "Ag", "allowed_in": "Raman", "gruneisen_parameter": 1.84, "slope_cm-1_per_GPa": 4.2, "kinetic_energy_and_motion": "Si 66%, Sc 23%; stretches Ni–Si"}, {"frequency_cm-1": 329, "symmetry": "B3u", "allowed_in": "infrared", "gruneisen_parameter": 1.57, "slope_cm-1_per_GPa": 3.6, "kinetic_energy_and_motion": "Si 91%; stretches Ni–Si"}, {"frequency_cm-1": 330, "symmetry": "Ag", "allowed_in": "Raman", "gruneisen_parameter": 1.86, "slope_cm-1_per_GPa": 4.3, "kinetic_energy_and_motion": "Si 78%; stretches Ni–Si"}, {"frequency_cm-1": 333, "symmetry": "B1u", "allowed_in": "infrared", "gruneisen_parameter": 1.81, "slope_cm-1_per_GPa": 4.3, "kinetic_energy_and_motion": "Si 79%; stretches Ni–Si"}, {"frequency_cm-1": 350, "symmetry": "B2g", "allowed_in": "Raman", "gruneisen_parameter": 1.69, "slope_cm-1_per_GPa": 4.2, "kinetic_energy_and_motion": "Si 77%, Sc 23%; stretches Ni–Si"}, {"frequency_cm-1": 366, "symmetry": "Au", "allowed_in": "neither Raman nor infrared", "gruneisen_parameter": 1.56, "slope_cm-1_per_GPa": 4.0, "kinetic_energy_and_motion": "Si 87%; stretches Ni–Si"}, {"frequency_cm-1": 371, "symmetry": "B3g", "allowed_in": "Raman", "gruneisen_parameter": 1.55, "slope_cm-1_per_GPa": 4.1, "kinetic_energy_and_motion": "Si 83%, Ni 15%; stretches Ni–Si"}, {"frequency_cm-1": 375, "symmetry": "B2u", "allowed_in": "infrared", "gruneisen_parameter": 1.56, "slope_cm-1_per_GPa": 4.1, "kinetic_energy_and_motion": "Si 79%; stretches Ni–Si"}, {"frequency_cm-1": 394, "symmetry": "B1g", "allowed_in": "Raman", "gruneisen_parameter": 1.57, "slope_cm-1_per_GPa": 4.4, "kinetic_energy_and_motion": "Si 78%; stretches Ni–Si"}], "bulk_modulus_GPa": 141, "percent_change_of_axes_for_1_percent_of_volume": {"a": 0.41, "b": 0.29, "c": 0.3}}, "ground_state": {"method": "r²SCAN", "program": "dft", "energy_above_hull_meV_per_atom": 0, "magnetic_order": "none"}, "notes_on_the_results": {"notes": ["If it's really a metal, free electrons largely hide the infrared lines.", "A separate calculation of its harmonic spectrum, by frozen waves, found no imaginary mode at its own wavevectors."]}, "run_times": {"this_property": ["r²SCAN relaxation in a fixed cell, 4 runs (12 atoms, 540 k-points): from 38 s (4 steps) to 92 s (3 steps) on 4 vCPUs, summing to 3.8 min.", "r²SCAN relaxation in a fixed cell, 2 runs (12 atoms, 540 k-points, 2 steps): 14 to 15 s each on 16 vCPUs (AMD EPYC).", "r²SCAN DFPT Γ-point phonons with their ground state, 3 runs (12 atoms, 540 k-points): 19 to 23 min each on 16 vCPUs (AMD EPYC), summing to 64 min.", "Together these used 18 vCPU-hours."]}}